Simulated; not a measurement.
{"material": "amorphous Mg₀.₇Al₀.₃O₁.₁₅ on monolayer MoS₂", "family": "amorphous insulators on monolayer channels", "design": {"channel": "MoS2", "host": "Mg", "guest": "Al", "share": 0.3, "nitrogen": 0}, "what": "one cell of amorphous Mg₀.₇Al₀.₃O₁.₁₅", "formula": "Al18Mg42O69", "method": "Quenched from the melt with the learned potential PET-MAD, which also gave the vibrations, and relaxed with its cell in r²SCAN (our DFT code). The gap with vibrations is from one snapshot, so its difference from the gap at rest is noisy. A gap is at Γ. It passes over one filled level for every 20 anions, and up to as many empty ones that are spread over fewer than ten atoms. The optical permittivity is from r²SCAN in VASP.", "check_against_measurements": {"summary": "This method failed its check, against 20 barriers for holes by photoemission on MoS₂ and WS₂ of one or more layers. A change of insulator was 1.31 eV off (root mean square), where 0.5 was allowed and predicting no change gives 1.28. The values were 1.0 eV off, and the worst, one each of TiO₂ and ZnO, 2.5 eV. Three changes of channel on silica were 0.95 eV off, against 0.57. Six conduction edges by internal photoemission were from 0.4 eV too low to 1.4 eV too high. These figures are from before hydrogen was tethered to the anions in the melt. The channel's gap, which the barrier for electrons subtracts, is unchecked, as are the density, the permittivity and the bonds.", "properties": {}}, "caveats": ["By our own rule, a cell is partly crystallised if its cations' strongest Bragg peak is over half a perfect crystal's. Glassy ones have 0.15 to 0.4 of it, and some lie between.", "The hybrid's gaps of these glasses can miss those of real films by about 2 eV either way. Silica's is 9.9 eV against a measured 8.9 (Afanas'ev and Stesmans, 2000)."], "quench_ps": 14.4, "partly_crystallised": false, "density_g_cm3": 2.867, "optical_permittivity_zz": 2.749, "gap_ev": {"r2scan": 3.371, "hse06": 4.389, "dielectric_dependent_pbe0": 6.202, "dielectric_dependent_pbe0_with_vibrations": 6.091}, "cations": {"Al": {"anions_around": 4.167, "median_bond_angstrom": 1.775}, "Mg": {"anions_around": 4.762, "median_bond_angstrom": 2.037}}, "largest_force_left_ev_angstrom": 0.037, "structure_from_learned_potential": {"lattice_angstrom": [[11.507, 0.0, 0.0], [0.0, 11.507, 0.0], [0.0, 0.0, 11.507]], "sites_fractional": [["Mg", 0.9074, 0.4687, 0.7418], ["Mg", 0.01, 0.6498, 0.0829], ["Mg", 0.1017, 0.3273, 0.4977], ["O", 0.8063, 0.9326, 0.8576], ["O", 0.4259, 0.9061, 0.2515], ["Mg", 0.6576, 0.9985, 0.8177], ["Al", 0.8509, 0.3945, 0.5198], ["O", 0.0575, 0.4795, 0.814], ["Mg", 0.6336, 0.3619, 0.1907], ["Mg", 0.0977, 0.8299, 0.5024], ["O", 0.2421, 0.3601, 0.1946], ["Mg", 0.3315, 0.7988, 0.1341], ["O", 0.1882, 0.8882, 0.1421], ["O", 0.0668, 0.6316, 0.2566], ["Mg", 0.4339, 0.1738, 0.8794], ["O", 0.8878, 0.4687, 0.3855], ["Al", 0.0651, 0.6315, 0.8136], ["O", 0.9316, 0.51, 0.0472], ["O", 0.5875, 0.6401, 0.7006], ["O", 0.5658, 0.4303, 0.6], ["O", 0.3696, 0.2721, 0.0013], ["O", 0.5591, 0.207, 0.1479], ["Mg", 0.2025, 0.3988, 0.8308], ["Al", 0.907, 0.7273, 0.6225], ["Mg", 0.9996, 0.3805, 0.9606], ["O", 0.1506, 0.9354, 0.8257], ["O", 0.9908, 0.6727, 0.5026], ["Mg", 0.755, 0.798, 0.9359], ["O", 0.6625, 0.0117, 0.1759], ["Mg", 0.5965, 0.8538, 0.2211], ["O", 0.3137, 0.6307, 0.1505], ["O", 0.9629, 0.3348, 0.6009], ["Mg", 0.2094, 0.5195, 0.2354], ["O", 0.7588, 0.1844, 0.7616], ["O", 0.1846, 0.6799, 0.7274], ["O", 0.7323, 0.8423, 0.3433], ["Mg", 0.2003, 0.2243, 0.2878], ["O", 0.7055, 0.6121, 0.9701], ["O", 0.0168, 0.0517, 0.9731], ["O", 0.1742, 0.0546, 0.3529], ["O", 0.3194, 0.3723, 0.7152], ["O", 0.1692, 0.9792, 0.5908], ["Al", 0.3386, 0.2387, 0.6496], ["Mg", 0.0657, 0.8192, 0.2409], ["O", 0.9499, 0.2665, 0.099], ["O", 0.9996, 0.8914, 0.3768], ["Mg", 0.8578, 0.9057, 0.4682], ["Mg", 0.8854, 0.1778, 0.6361], ["Mg", 0.5029, 0.393, 0.9724], ["Mg", 0.2698, 0.0255, 0.2115], ["Al", 0.3033, 0.7137, 0.6378], ["Al", 0.2248, 0.311, 0.0441], ["Mg", 0.5737, 0.645, 0.8662], ["O", 0.3116, 0.131, 0.7625], ["O", 0.3576, 0.7755, 0.9674], ["Mg", 0.3212, 0.5928, 0.9845], ["O", 0.45, 0.5329, 0.8841], ["Mg", 0.8815, 0.0757, 0.8713], ["O", 0.681, 0.3689, 0.0239], ["O", 0.2572, 0.7593, 0.4935], ["Al", 0.6602, 0.5536, 0.6064], ["O", 0.5388, 0.8337, 0.504], ["O", 0.3702, 0.5444, 0.347], ["Mg", 0.5299, 0.0477, 0.547], ["Al", 0.7865, 0.4814, 0.0116], ["O", 0.4834, 0.2136, 0.5974], ["O", 0.9986, 0.0972, 0.7371], ["O", 0.5686, 0.2849, 0.846], ["Al", 0.6679, 0.7687, 0.4602], ["Al", 0.7203, 0.2759, 0.8981], ["O", 0.8327, 0.3887, 0.8758], ["Al", 0.0292, 0.1325, 0.0992], ["Mg", 0.564, 0.2916, 0.4664], ["O", 0.7799, 0.2569, 0.2822], ["O", 0.5337, 0.9869, 0.704], ["O", 0.7139, 0.7969, 0.1038], ["O", 0.862, 0.081, 0.4723], ["Mg", 0.4409, 0.4915, 0.7146], ["Mg", 0.3912, 0.8597, 0.4211], ["O", 0.7424, 0.1451, 0.9872], ["Mg", 0.7219, 0.5186, 0.3423], ["O", 0.2158, 0.4615, 0.9903], ["Mg", 0.5526, 0.8121, 0.6818], ["Al", 0.2368, 0.072, 0.4869], ["O", 0.1765, 0.1568, 0.1264], ["Mg", 0.6217, 0.2732, 0.6847], ["Mg", 0.2342, 0.7925, 0.8523], ["Mg", 0.4917, 0.5214, 0.459], ["O", 0.5223, 0.0381, 0.9474], ["Mg", 0.1392, 0.1136, 0.8575], ["O", 0.7375, 0.5263, 0.1778], ["Al", 0.6745, 0.6523, 0.1195], ["Al", 0.0121, 0.5726, 0.3913], ["O", 0.5875, 0.4124, 0.3543], ["Al", 0.4396, 0.5679, 0.2127], ["O", 0.6109, 0.1248, 0.4149], ["Al", 0.7563, 0.1726, 0.4086], ["O", 0.2347, 0.2195, 0.5344], ["O", 0.3662, 0.1613, 0.2787], ["O", 0.7739, 0.7836, 0.5694], ["O", 0.9786, 0.8634, 0.6272], ["Mg", 0.2601, 0.5846, 0.4634], ["Mg", 0.462, 0.884, 0.8977], ["O", 0.3745, 0.5879, 0.5884], ["Mg", 0.9334, 0.3361, 0.2583], ["O", 0.3717, 0.8178, 0.7266], ["O", 0.9549, 0.8087, 0.1125], ["O", 0.0998, 0.7117, 0.941], ["O", 0.7444, 0.2819, 0.5219], ["O", 0.1334, 0.4836, 0.4251], ["Mg", 0.003, 0.07, 0.3545], ["O", 0.6025, 0.8118, 0.8555], ["O", 0.0417, 0.2504, 0.3565], ["O", 0.8006, 0.5032, 0.6134], ["Al", 0.063, 0.9643, 0.7011], ["O", 0.6448, 0.6147, 0.4611], ["O", 0.9306, 0.0545, 0.1971], ["Al", 0.6114, 0.0952, 0.0577], ["Mg", 0.5182, 0.088, 0.2743], ["Mg", 0.407, 0.2885, 0.1732], ["O", 0.5477, 0.6772, 0.2036], ["O", 0.9254, 0.6526, 0.7525], ["Mg", 0.0656, 0.8864, 0.002], ["Mg", 0.3391, 0.98, 0.6808], ["O", 0.4829, 0.444, 0.1379], ["Mg", 0.8092, 0.1634, 0.145], ["Mg", 0.8277, 0.8996, 0.1879], ["O", 0.1312, 0.2693, 0.922], ["O", 0.3722, 0.0064, 0.5073]]}, "structure_after_r2scan": {"lattice_angstrom": [[11.392, 0.022, 0.231], [0.022, 11.482, 0.151], [0.231, 0.151, 11.567]], "sites_fractional": [["Mg", 0.9186, 0.4633, 0.735], ["Mg", 0.0102, 0.6481, 0.0811], ["Mg", 0.1014, 0.3247, 0.501], ["O", 0.8069, 0.9358, 0.8548], ["O", 0.432, 0.9091, 0.2515], ["Mg", 0.6662, 0.014, 0.8052], ["Al", 0.8464, 0.3932, 0.5253], ["O", 0.0712, 0.4752, 0.8038], ["Mg", 0.6342, 0.371, 0.1858], ["Mg", 0.0998, 0.8323, 0.5045], ["O", 0.2452, 0.3561, 0.2031], ["Mg", 0.3419, 0.799, 0.1296], ["O", 0.1975, 0.8899, 0.1465], ["O", 0.0594, 0.6254, 0.2557], ["Mg", 0.4322, 0.1843, 0.8794], ["O", 0.8856, 0.4671, 0.3895], ["Al", 0.0693, 0.6272, 0.8108], ["O", 0.922, 0.5277, 0.0189], ["O", 0.5749, 0.6319, 0.7071], ["O", 0.5628, 0.4302, 0.5968], ["O", 0.3679, 0.2791, 0.0041], ["O", 0.5673, 0.2094, 0.1485], ["Mg", 0.2142, 0.3946, 0.8426], ["Al", 0.9052, 0.7243, 0.6264], ["Mg", 0.0123, 0.3912, 0.9667], ["O", 0.1438, 0.9275, 0.8326], ["O", 0.9905, 0.67, 0.5056], ["Mg", 0.7492, 0.7958, 0.9251], ["O", 0.6682, 0.0103, 0.1691], ["Mg", 0.6015, 0.8528, 0.2151], ["O", 0.3056, 0.6305, 0.1479], ["O", 0.9592, 0.3328, 0.6039], ["Mg", 0.2055, 0.5134, 0.2409], ["O", 0.7498, 0.1787, 0.7598], ["O", 0.1766, 0.692, 0.7151], ["O", 0.7373, 0.8394, 0.3393], ["Mg", 0.2034, 0.2193, 0.2952], ["O", 0.6865, 0.6106, 0.9641], ["O", 0.0195, 0.0552, 0.9787], ["O", 0.1777, 0.0513, 0.3624], ["O", 0.3272, 0.3644, 0.7219], ["O", 0.1709, 0.9747, 0.5992], ["Al", 0.3395, 0.2346, 0.6525], ["Mg", 0.0704, 0.8127, 0.242], ["O", 0.9565, 0.2758, 0.105], ["O", 0.0039, 0.8882, 0.3769], ["Mg", 0.8593, 0.9027, 0.4689], ["Mg", 0.8849, 0.1717, 0.6389], ["Mg", 0.4979, 0.4021, 0.9711], ["Mg", 0.2765, 0.0225, 0.2187], ["Al", 0.3029, 0.7156, 0.6282], ["Al", 0.2188, 0.3026, 0.0565], ["Mg", 0.5433, 0.6536, 0.8737], ["O", 0.3121, 0.1246, 0.7669], ["O", 0.3635, 0.7912, 0.9615], ["Mg", 0.2807, 0.5929, 0.9886], ["O", 0.4171, 0.5353, 0.8858], ["Mg", 0.8844, 0.0751, 0.8812], ["O", 0.6783, 0.3733, 0.017], ["O", 0.2602, 0.7623, 0.4849], ["Al", 0.6554, 0.5536, 0.6085], ["O", 0.5419, 0.8364, 0.5048], ["O", 0.3681, 0.5462, 0.3448], ["Mg", 0.5334, 0.0446, 0.5483], ["Al", 0.782, 0.4849, 0.9868], ["O", 0.4857, 0.2096, 0.5991], ["O", 0.9987, 0.0944, 0.7402], ["O", 0.568, 0.2971, 0.843], ["Al", 0.6701, 0.7672, 0.4585], ["Al", 0.7188, 0.2793, 0.8934], ["O", 0.8332, 0.3871, 0.8648], ["Al", 0.0301, 0.1374, 0.1006], ["Mg", 0.5632, 0.2892, 0.4642], ["O", 0.7827, 0.2585, 0.2873], ["O", 0.5324, 0.9846, 0.7075], ["O", 0.7236, 0.7923, 0.0979], ["O", 0.8618, 0.0773, 0.4777], ["Mg", 0.4373, 0.4947, 0.7146], ["Mg", 0.3966, 0.8641, 0.4202], ["O", 0.7524, 0.1533, 0.9873], ["Mg", 0.7212, 0.5151, 0.3419], ["O", 0.1824, 0.4529, 0.0102], ["Mg", 0.5561, 0.8093, 0.6815], ["Al", 0.238, 0.0707, 0.4934], ["O", 0.1765, 0.156, 0.135], ["Mg", 0.62, 0.2784, 0.681], ["Mg", 0.2428, 0.7893, 0.8444], ["Mg", 0.4891, 0.521, 0.4564], ["O", 0.5303, 0.0513, 0.9442], ["Mg", 0.1393, 0.1133, 0.8521], ["O", 0.7345, 0.5274, 0.1784], ["Al", 0.6725, 0.6502, 0.1139], ["Al", 0.0081, 0.5712, 0.3949], ["O", 0.5836, 0.4118, 0.3521], ["Al", 0.434, 0.5701, 0.207], ["O", 0.6141, 0.122, 0.4139], ["Al", 0.7595, 0.1715, 0.413], ["O", 0.2358, 0.2178, 0.5407], ["O", 0.3701, 0.1582, 0.2796], ["O", 0.7701, 0.7786, 0.5712], ["O", 0.9736, 0.8629, 0.6281], ["Mg", 0.2553, 0.5863, 0.4624], ["Mg", 0.4693, 0.9032, 0.8888], ["O", 0.3687, 0.5849, 0.5842], ["Mg", 0.9374, 0.3331, 0.2663], ["O", 0.3728, 0.8128, 0.7163], ["O", 0.9686, 0.8106, 0.1105], ["O", 0.1253, 0.6878, 0.9403], ["O", 0.7413, 0.2797, 0.5243], ["O", 0.1313, 0.482, 0.4249], ["Mg", 0.0055, 0.0666, 0.3554], ["O", 0.6009, 0.8115, 0.8497], ["O", 0.0422, 0.2465, 0.365], ["O", 0.7974, 0.5023, 0.6182], ["Al", 0.0578, 0.9566, 0.7081], ["O", 0.6441, 0.6143, 0.4612], ["O", 0.9299, 0.0582, 0.2008], ["Al", 0.6173, 0.0993, 0.0549], ["Mg", 0.5249, 0.087, 0.275], ["Mg", 0.4101, 0.2895, 0.1747], ["O", 0.5387, 0.6836, 0.191], ["O", 0.9264, 0.6498, 0.7573], ["Mg", 0.0826, 0.8957, 0.0082], ["Mg", 0.3409, 0.9772, 0.6801], ["O", 0.4822, 0.4471, 0.136], ["Mg", 0.8065, 0.1688, 0.1495], ["Mg", 0.8333, 0.8985, 0.1805], ["O", 0.1369, 0.2619, 0.9268], ["O", 0.3758, 0.0076, 0.5089]]}, "run_times": ["r²SCAN and HSE06 on the channel in our DFT code, 2 runs (3 to 12 atoms): 8 to 30 s each on 16 vCPUs (AMD EPYC, Intel Xeon).", "melt, quench and vibrations of the glass with PET-MAD, 6 runs (129 atoms): 3,215 to 3,412 s each on 4 vCPUs (AMD EPYC).", "r²SCAN relaxation of the glass in our DFT code, 6 runs (129 atoms): 93 to 545 s each on 16 vCPUs (AMD EPYC, Intel Xeon).", "levels of the glass in our DFT code, once with HSE06 and twice with dielectric-dependent PBE0, 6 runs (129 atoms): 276 to 616 s each on 16 vCPUs (AMD EPYC, Intel Xeon).", "melt and quench of the film with PET-MAD, 16 runs (154 atoms): 995 to 3,412 s each on 4 vCPUs (AMD EPYC, Intel Xeon).", "relaxation of the sheet on the film with PET-MAD and D3, 16 runs (190 atoms): 307 to 845 s each on 4 vCPUs (AMD EPYC, Intel Xeon).", "r²SCAN+rVV10 relaxation of the stack in our DFT code, 16 runs (190 atoms): 71 to 178 s each on 16 vCPUs (AMD EPYC, Intel Xeon)."]}